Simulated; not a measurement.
{"formula": "VO2", "space_group": "P4/ncc", "property": "surface energy and band edges", "of": {"face": "(1 1 0)", "termination": "2 O, with VO at 0.17 Å beneath it as cut"}, "method": {"name": "r²SCAN+U (U = 1 eV on V) on a slab", "program": "dft", "known_error": "Magnets with a gap are untested, and on ten faces of other crystals ionisation energies were on average 0.8 eV too low in r²SCAN and 0.4 eV off in HSE06, and up to 1.7 and 1.1 too low. No slab in those tests had a U."}, "notes": ["The slab was started in the crystal's magnetic order, and no other was tried at the face.", "The band edges are the crystal's own, and leave out the face's states in the gap.", "The moments are sizes, for each element's outermost atoms, however deep those lie. Each is within a sphere whose radius is about 0.4 of its atom's shortest bond, so a change in that bond at the face changes the value by that alone.", "The cut breaks 17.5 V–O (1.99 to 2.30 Å) bonds per nm², for the two new faces together.", "In the slab's middle, the orbitals that have a U started from the crystal's own filling. Near its faces they went on from a thinner slab's, which had started from that too. The free atoms were slightly shaken. The outer ions' other fillings weren't searched, and one may lie lower.", "The slab is bare and stoichiometric. A learned potential (PET-OMat) chose its cut and starting positions, from which r²SCAN+U relaxed it, with its middle held. A reconstruction may have been missed.", "The remaining notes are on the crystal's structure and ground state.", "r²SCAN+U can choose the wrong magnetic order, or give one to a crystal that really has none.", "A U can give moments to a compound with one d electron that really has none, as it does the metal SrVO₃, and VO₂, whose ions really pair."], "caution": "The crystal's structure or ground state is in some doubt; see the notes after the results.", "values": {"surface_energy_J_per_m2": 0.76, "ionisation_energy_eV": 5.82, "electron_affinity_eV": 4.82, "gap_at_face_eV": 0.7, "filled_surface_states_above_valence_top_eV": 0.29, "tensile_surface_stress_averaged_over_directions_N_per_m": 4.5, "outer_atoms_move_out_from_slab_middle_A": {"O": 0.01}, "moment_within_spheres_of_topmost_atoms_μB": {"V": 0.71}, "their_moment_within_spheres_in_the_crystal_μB": {"V": 0.73}}, "structure": {"origin_choice": 2, "cell": {"a": 8.463, "c": 7.63}, "sites": [["V", "16g", 0.0475, 0.7272, 0.1256], ["O", "16g", 0.0905, 0.0889, 0.3757], ["O", "16g", 0.0981, 0.744, 0.3756]], "relaxed_in": "r²SCAN+U (U = 1 eV on V)", "starting_structure": "a calculated one from the Materials Project", "slab": {"atoms": 144, "thickness_A": 18.0, "surface_cell": {"a": 7.63, "b": 11.97, "gamma": 90.0}}}, "ground_state": {"method": "r²SCAN+U", "program": "dft", "energy_above_hull_meV_per_atom": 15, "magnetic_order": "antiferromagnetic"}, "notes_on_the_results": {"notes": ["A calculation of the band edges in HSE06 failed.", "The remaining notes are on the crystal's structure and ground state.", "The crystal lies 15 meV per atom above another structure of this formula, one from our own calculations in space group P2_1/c.", "Another structure of this formula, a measured one (COD 3000344) in space group P2_1/c, lies 6 meV per atom below the crystal."]}, "run_times": {"this_property": ["The learned potential PET-OMat, first guess at the structure, which DFT may not use (48 atoms): 7 s on 4 vCPUs (AMD EPYC).", "The learned potential PET-OMat, screening and relaxations of candidate slabs, 4 runs: from 1.9 min (at most 96 atoms, 1 face) to 15 min (at most 200 atoms, 8 faces) on 16 vCPUs (AMD EPYC), summing to 26 min.", "r²SCAN+U relaxation in a fixed cell, 10 runs (spin-polarised): from 1.7 min (48 atoms, 36 k-points, 6 steps) to 10 min (144 atoms, 9 k-points, cell with vacuum, 6 steps) on 16 vCPUs, summing to 49 min.", "r²SCAN+U single point, 13 runs (spin-polarised): from 17 s (48 atoms, 36 k-points) to 7.6 min (144 atoms, 16 k-points, cell with vacuum) on 16 vCPUs (AMD EPYC), summing to 30 min.", "r²SCAN+U single point with band energies, 3 runs (spin-polarised): from 11 s (48 atoms, 3×3×3 k-mesh, bands at 1 k-point) to 14 min (144 atoms, 16 k-points, bands at 20 k-points, cell with vacuum) on 16 vCPUs (AMD EPYC), summing to 28 min.", "HSE06 single point with band energies (48 atoms, 3×3×3 k-mesh, bands at 2 k-points, spin-polarised): 2.9 min on 32 vCPUs (AMD EPYC).", "HSE06 single point, unfinished (96 atoms, 6 k-points, spin-polarised, cell with vacuum): 20 h on 32 vCPUs (AMD EPYC).", "HSE06 single point (96 atoms, 4 k-points, spin-polarised, cell with vacuum): 1.7 h on 32 vCPUs (AMD EPYC).", "Together these used 731 vCPU-hours.", "These runs were for 3 cuts of its faces together."]}}